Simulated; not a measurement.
{"formula": "Hf3PtC", "space_group": "Cmcm", "property": "plasma frequency and Fermi velocity", "method": {"name": "r²SCAN", "program": "The DFT code and BoltzTraP2 26.3.1", "known_error": "In our tests on 28 metals, its plasma frequencies missed the measured ones by 13% in the median and were mostly too high, most of all in the magnets Fe and FeSn, at 1.7 and 2.6 times the measured."}, "notes": ["BoltzTraP2 interpolated the bands from 1454 irreducible k-points. The sums over the Fermi surface are at 300 K, without spin–orbit coupling. The plasma frequency is Drude's, unscreened. All electrons are taken to have one mean free path λ, which isn't calculated. Correlations that make electrons heavier are left out."], "values": {"plasma_frequency_eV": 2.95, "rms_fermi_velocity_1e5_m_per_s": 3.39, "resistivity_times_mean_free_path_1e-16_ohm_m2": 20.8, "lowest_plasma_frequency_eV": 1.7, "highest_plasma_frequency_eV": 4.07, "resistivity_times_mean_free_path_along_best_axis_1e-16_ohm_m2": 11.5, "resistivity_times_mean_free_path_along_worst_axis_1e-16_ohm_m2": 56.4}, "structure": {"cell": {"a": 3.321, "b": 11.567, "c": 8.852}, "sites": [["Hf", "4c", 0, 0.0563, 0.25], ["Hf", "8f", 0, 0.3718, 0.0588], ["Pt", "4c", 0, 0.747, 0.25], ["C", "4a", 0, 0, 0]], "relaxed_in": "r²SCAN", "starting_structure": "a calculated one from the Alexandria database"}, "ground_state": {"method": "r²SCAN", "program": "dft", "energy_above_hull_meV_per_atom": 0, "magnetic_order": "none"}, "notes_on_the_results": {"notes": ["The plasma frequency is 4.07 eV along a, 2.59 along c and 1.70 along b, with a root mean square of 2.95. On their own k-mesh, these sums have 0.49 states per eV and atom at the Fermi level.", "The resistivity times λ is 11.5 × 10⁻¹⁶ Ω m² along a, 25.3 along c and 56.4 along b, with a harmonic mean of 20.8."]}, "run_times": {"this_property": ["r²SCAN single point with band energies, 7 runs (10 atoms, 288 k-points): from 13 s (bands at 88 k-points) to 45 s (bands at 1,454 k-points) on 16 vCPUs (AMD EPYC), summing to 2.8 min.", "BoltzTraP2, band interpolation and Boltzmann transport, 4 runs (10 atoms, 7 bands): from 7 s (88 irreducible k-points) to 22 s (1,454 irreducible k-points) on 4 vCPUs (AMD EPYC), summing to 46 s.", "Together these used 47 vCPU-minutes."]}}